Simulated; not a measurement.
{"formula": "Li4PbTiO6", "space_group": "C2", "property": "electric field gradients and quadrupole couplings", "method": {"name": "r²SCAN", "program": "dft", "known_error": "In our tests on 74 crystals, 83 quadrupole couplings of various elements lay typically 10% from the measured ones, and within 25% four times in five, though small ones can be far off."}, "notes": ["The gradients are for atoms at rest. Vzz is the tensor's principal value of largest size. A coupling is the size of eQVzz/h, for the isotope's tabulated quadrupole moment Q (Stone, IAEA, INDC(NDS)-0833, 2021). A site's number counts its element's sites in the structure's order.", "Spin–orbit coupling is left out, which can move the gradients at and beside Pb. In our tests it moved some heavy elements' by next to nothing, and Bi's in Bi₂Se₃ by over half.", "We haven't compared a gradient at Pb with measurement, so the known error doesn't cover it.", "The remaining notes are on the crystal's structure and ground state.", "The gap in r²SCAN is typically 20 to 30% too narrow, by our tests."], "caution": "Some of these results are doubtful; see the notes after them.", "values": {"sites": {"Li1": {"Vzz_1e21_V_per_m2": 0.103, "asymmetry": 0.52, "isotope": "7Li", "quadrupole_coupling_size_MHz": 0.1, "highest_NQR_line_MHz": 0.052}, "Li2": {"Vzz_1e21_V_per_m2": 0.104, "asymmetry": 0.42, "isotope": "7Li", "quadrupole_coupling_size_MHz": 0.101, "highest_NQR_line_MHz": 0.052}, "Li3": {"Vzz_1e21_V_per_m2": -0.125, "asymmetry": 0.15, "isotope": "7Li", "quadrupole_coupling_size_MHz": 0.121, "highest_NQR_line_MHz": 0.061}, "Li4": {"Vzz_1e21_V_per_m2": -0.024, "asymmetry": 0.4, "isotope": "7Li", "quadrupole_coupling_size_MHz": 0.023, "highest_NQR_line_MHz": 0.012}, "Pb": {"Vzz_1e21_V_per_m2": 7.43, "asymmetry": 0.44}, "Ti": {"Vzz_1e21_V_per_m2": 0.49, "asymmetry": 0.86, "Vzz_axis": "along b", "isotope": "49Ti", "quadrupole_coupling_size_MHz": 2.92, "highest_NQR_line_MHz": 0.577}, "O1": {"Vzz_1e21_V_per_m2": 5.44, "asymmetry": 0.23, "isotope": "17O", "quadrupole_coupling_size_MHz": 3.37, "highest_NQR_line_MHz": 0.999}, "O2": {"Vzz_1e21_V_per_m2": 5.95, "asymmetry": 0.34, "isotope": "17O", "quadrupole_coupling_size_MHz": 3.68, "highest_NQR_line_MHz": 1.08}, "O3": {"Vzz_1e21_V_per_m2": 5.29, "asymmetry": 0.22, "isotope": "17O", "quadrupole_coupling_size_MHz": 3.27, "highest_NQR_line_MHz": 0.973}}}, "structure": {"cell": {"a": 5.275, "b": 9.208, "c": 5.183, "beta": 109.12}, "sites": [["Li", "2a", 0, 0, 0], ["Li", "2a", 0, 0.3161, 0], ["Li", "2a", 0, 0.6882, 0], ["Li", "2b", 0, 0.1669, 0.5], ["Pb", "2b", 0, 0.5, 0.5], ["Ti", "2b", 0, 0.8343, 0.5], ["O", "4c", 0.2325, 0.8326, 0.2688], ["O", "4c", 0.2258, 0.6767, 0.7393], ["O", "4c", 0.2299, 0.9802, 0.7363]], "relaxed_in": "r²SCAN", "starting_structure": "a calculated one from the Open Quantum Materials Database"}, "ground_state": {"method": "r²SCAN", "program": "dft", "energy_above_hull_meV_per_atom": 49, "magnetic_order": "none"}, "notes_on_the_results": {"notes": ["Where the asymmetry is near 1, Vzz's sign and axis say little."]}, "run_times": {"this_property": ["r²SCAN single point with electric field gradients (12 atoms, 288 k-points): 32 s on 4 vCPUs (Intel Xeon)."]}}